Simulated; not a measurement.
{"formula": "AgGeF5", "space_group": "C2/c", "property": "Seebeck coefficient against doping and temperature", "of": {"carriers": "electrons"}, "method": {"name": "Boltzmann equation at a constant relaxation time, on r²SCAN's bands with spin–orbit coupling", "program": "The DFT code and BoltzTraP2 26.3.1", "known_error": "In our only tests with gaps over 1 eV in r²SCAN, on three oxides and TiCoSb, whose gaps reach 2.2 eV, it fell short of all 14 measured coefficients, typically by a third."}, "notes": ["BoltzTraP2 interpolated the bands from 150 k-points that symmetry leaves distinct, and misses further points near the edges by about 1 meV.", "Each mass is that of one parabolic band with as many electrons and the same conductivity or Seebeck coefficient.", "The values without an axis are for grains of all orientations side by side. In so low a symmetry the axes are the conductivity's principal ones, which are found anew at each doping and temperature.", "While one sign of carrier conducts, the coefficient depends on how the relaxation time changes with energy, and not on its length. The second set of values has scattering in proportion to the density of states, which in doped crystals missed measurements by more, nearly always falling short, and sometimes had the wrong sign.", "The highest power factor is sought among the dopings of 10¹⁷ to 10²¹ per cm³ that give the coefficient the carriers' own sign, and leave the Fermi level within 0.5 eV of the gap.", "Doping only moves the Fermi level in the static crystal's bands, which is crude at 10²¹ per cm³. Phonon drag and polarons are left out, and whether the crystal can be so doped or so heated isn't calculated.", "The remaining notes are on the crystal's structure and ground state.", "r²SCAN puts Cu's and Ag's filled d levels too high, so such a compound's gap is typically 1 to 2 eV too narrow, and can close."], "caution": "Some of these results are doubtful; see the notes after them.", "values": {"net_doping_per_cm3": [1e+18, 1e+19, 1e+20, 1e+21], "seebeck_coefficient_microvolt_per_K": {"300 K": [-417, -225, -75, null], "600 K": [-507, -311, -134, null], "900 K": [-560, -363, -177, null]}, "seebeck_coefficient_with_scattering_by_density_of_states_microvolt_per_K": {"300 K": [-368, -182, -50, null], "600 K": [-460, -265, -98, null], "900 K": [-512, -316, -135, null]}, "seebeck_coefficient_by_axis_microvolt_per_K": {"best conducting": {"300 K": [-417, -225, -75, null], "600 K": [-507, -311, -134, null], "900 K": [-560, -363, -177, null]}, "second": {"300 K": [-417, -225, -75, null], "600 K": [-507, -311, -134, null], "900 K": [-560, -363, -177, null]}, "third": {"300 K": [-417, -225, -75, null], "600 K": [-507, -311, -133, null], "900 K": [-560, -362, -176, null]}}, "conductivity_over_relaxation_time_1e18_per_ohm_m_s": {"300 K": [0.05, 0.5, 4.9, null], "600 K": [0.05, 0.49, 4.9, null], "900 K": [0.049, 0.49, 4.8, null]}, "conductivity_over_relaxation_time_by_axis_1e18_per_ohm_m_s": {"best conducting": {"300 K": [0.053, 0.53, 5.2, null], "600 K": [0.052, 0.52, 5.1, null], "900 K": [0.051, 0.51, 5.0, null]}, "second": {"300 K": [0.051, 0.5, 4.9, null], "600 K": [0.05, 0.5, 4.9, null], "900 K": [0.049, 0.49, 4.8, null]}, "third": {"300 K": [0.048, 0.48, 4.6, null], "600 K": [0.047, 0.47, 4.6, null], "900 K": [0.046, 0.46, 4.5, null]}}, "fermi_level_above_the_conduction_band_bottom_eV": {"300 K": [-0.06, 0.01, 0.14, null], "600 K": [-0.17, -0.05, 0.12, null], "900 K": [-0.31, -0.13, 0.09, null]}, "conductivity_mass_in_electron_masses": {"300 K": [0.56, 0.56, 0.57, null], "600 K": [0.57, 0.57, 0.58, null], "900 K": [0.58, 0.58, 0.59, null]}, "seebeck_mass_in_electron_masses": {"300 K": [0.55, 0.55, 0.56, null], "600 K": [0.56, 0.56, 0.56, null], "900 K": [0.56, 0.56, 0.56, null]}, "highest_power_factor_over_relaxation_time_1e10_W_per_m_K2_s": {"300 K": 3.1, "600 K": 8.7, "900 K": 16}, "doping_at_that_power_factor_per_cm3": {"300 K": 4e+19, "600 K": 1e+20, "900 K": 2e+20}, "seebeck_coefficient_at_that_power_factor_microvolt_per_K": {"300 K": -130, "600 K": -131, "900 K": -134}, "gap_of_these_bands_eV": 2.71}, "structure": {"cell": {"a": 8.559, "b": 9.719, "c": 6.117, "beta": 125.13}, "sites": [["Ag", "4e", 0, 0.1296, 0.25], ["Ge", "4c", 0.25, 0.25, 0], ["F", "4e", 0, 0.6821, 0.25], ["F", "8f", 0.1588, 0.0887, 0.0122], ["F", "8f", 0.2378, 0.3068, 0.2651]], "relaxed_in": "r²SCAN", "starting_structure": "a calculated one from the Alexandria database"}, "ground_state": {"method": "r²SCAN", "program": "dft", "energy_above_hull_meV_per_atom": 0, "magnetic_order": "none"}, "notes_on_the_results": {"notes": ["The bands have a gap of 2.71 eV, against a gap of 2.82 eV without spin–orbit coupling.", "Within 0.3 eV of their bottom, the conduction bands have minima at Γ (one valley).", "A null Seebeck coefficient at one doping is where the Fermi level would lie over 0.5 eV beyond the gap, which wasn't calculated."]}, "run_times": {"this_property": ["r²SCAN+SOC single point with band energies, 3 runs (14 atoms, 48 k-points): from 18 s (bands at 48 k-points) to 26 s (bands at 88 k-points) on 16 vCPUs (Intel Xeon), summing to 65 s.", "BoltzTraP2, band interpolation and Boltzmann transport (14 atoms, 11 bands, 150 irreducible k-points): 5 s on 4 vCPUs (AMD EPYC).", "BoltzTraP2, band interpolation and search for valleys (14 atoms, 11 bands, 150 irreducible k-points): 2 s on 4 vCPUs (AMD EPYC).", "Together these used 18 vCPU-minutes."]}}